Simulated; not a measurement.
{"title": "A matched pair for the selective deposition of Mo: MoO₂Cl₂, with EtOH as the inhibitor, on TaN(100) and on HfO₂", "precursor": "MoO₂Cl₂ [dichlorodioxomolybdenum]", "inhibitor": "EtOH [ethanol]", "co-reactant": "H₂ [hydrogen]", "series": ["Selective deposition: MoO₂Cl₂ [dichlorodioxomolybdenum], after EtOH [ethanol], on two surfaces. The first is each member in turn, and the second is amorphous HfO₂ with 6.7 OH per nm²", "Selective deposition: MoO₂Cl₂ [dichlorodioxomolybdenum], after each inhibitor, on two surfaces. The first is bare cubic TaN(100), distorted, and the second is amorphous HfO₂ with 6.7 OH per nm²"], "method": "Plane-wave PAW DFT, on periodic slabs. Learned potentials quenched any glass and proposed the poses and paths, and r²SCAN+rVV10 refined the lowest, so it gives the structures, bond lengths and charges. The other functionals' energies are single points on those structures, with hybrids only where the slab has a gap. A lower pose or path may exist, and only a few sorts of first reaction were searched. On a layer those were up to three sorts at what is left of the surface, and one attack on the inhibitor.", "known_errors": "Such calculations failed our test of whether they predict a measured selectivity. A kinetic rule, which we fixed beforehand, turned their energies into a call of growth on one surface, on the other, or with no selectivity. It was right for 22 of 50 published cases (44%), where always saying “no selectivity” is right for 25. Of the 25 selective cases it got 6 and had 3 backwards, and it called 9 of the other 25 selective. Where all the functionals agreed it was right for 19 of 38. On 24 further cases it got 11, as does that same guess. This tests the slabs, the energies and that rule together, and says nothing of any one energy's accuracy. The simpler comparisons of rates that are given here weren't tested themselves, and neither they nor the methods' agreement should be read as a forecast of whether or where a film grows. Each surface is one small, ideal patch, which is taken to stay as it is. A rate is that of the most reactive site that was found, however scarce, so a face with few such sites can seem as reactive as one with many. Steps, grain boundaries, dirt, later reactions, the precursor's decomposition in the gas and the growth of nuclei are left out, so a ratio of first steps' rates isn't a film's selectivity. This method's transition states missed our check against measurements: r²SCAN+rVV10 put 18 of 19, mostly of small molecules on silicon and metals, lower against the gas than experiments do, and was off by 0.38 eV on average (76% of their mean size, or 3.7 decades in a rate at 250 °C), and rev-vdW-DF2 by 0.30 eV (59%). A second check judged r²SCAN+rVV10's mean errors by pass marks that we fixed beforehand. Its measurements are mostly of small molecules, and its desorptions mostly of weakly bound ones, near 200 K. The 55 free-energy barriers to desorption from metals were 22% off, mostly too high, which passes, but is no better than guessing one value for all (rev-vdW-DF2 was 30% off, mostly too low, and misses). Without Au and Ag r²SCAN+rVV10's error is 32%, which would miss. The 31 on bare oxides and graphite were 18% off, which passes (rev-vdW-DF2 was 29% off, and misses). The 20 prefactors of desorption were 1.5 decades off, mostly too high, which only just passes, but is no better than guessing one value for all. The 16 free-energy barriers to a first reaction on metals were 26% off, mostly too low, which misses (rev-vdW-DF2 was 26% off, mostly too low, and misses). The 14 free-energy barriers to a layer's decomposition on metals were 51% off, mostly too high, which misses, and is no better than guessing one value for all (rev-vdW-DF2 was 50% off, and misses). The worst was four times too high, in a perfect layer that left its fragments no free site, and 3 more layers gave no value. The 10 chances that a precursor reacts at a collision were 4.2 decades off, too high in 8, which misses, and is no better than guessing one value for all (rev-vdW-DF2 was 4.0 decades off, too high in 8, and misses). About half of those references are our estimates from the dose that saturates a face, whereas the calculation is for its best site. The 12 chances that H₂ or CH₄ reacts at a collision with a metal were 1.6 decades off, too high in 12, which passes (rev-vdW-DF2 was 1.0 decades off, too high in 10, and passes). The 43 full layers' densities were 27% off, which misses. On metals the outcome was right for 42 of 43 molecules that react on heating, and 18 of 27 that leave whole, which misses. Another 5 of its slowest cases hadn't ended. No rate was checked for a precursor of Mo, Ru or Hf, on a native oxide, or for any precursor on a layer. The TaN(100) slab isn't in its lowest form. The values here count from the slab as it was prepared, unless they say otherwise. We didn't test whether a state has taken a lower form. Our TaN(100) has only three planes, which may be too few. ", "definitions": "Energies are electronic ones, in eV, with no zero-point term. A binding energy, a top and a reaction energy count from the surface and the molecule apart, and are negative where they lie lower. A reaction's top is its highest saddle, or what stands in for one, and its products may lie higher still. Its barrier is that top above the whole molecule's bound state, as it's given. No barrier was searched between that state and the gas or a path's start, so the desorption barrier is taken as the binding's size. A reaction's values are those of the site where its path was followed, and its product may lie lower at another. A table of the fastest reaction's rates takes each method's own fastest at each temperature. But on a layer each reaction's way in from the gas was followed too, and gives the top where it's the harder step. A layer's loss counts from the intact layer, with any co-reactant apart. It's that of one of the better-held molecules, so a weaker one may go sooner, and the last ones later. A method that has no value for it is given r²SCAN+rVV10's in the fates. Those and the uptakes are a freshly dosed layer's, before any co-reactant. A star marks what is bound to the surface, and ·H a molecule or ligand that has taken up a hydrogen.", "rates": {"about": "Rates are by transition-state theory, from each named method's energies on r²SCAN+rVV10's structures, with a value for each temperature. The spread is the range of the methods' logarithms. rev-vdW-DF2 and optB88-vdW are close kin, so their agreement shows little. Gases are ideal, with their translation, rigid rotation, symmetry number and spin. Calculated vibrations are r²SCAN+rVV10's harmonic ones, of the whole molecule and of the surface's light atoms that it engages. A small imaginary one counts as real, and any under 50 cm⁻¹ is raised to that. Vibrations from the clean face are r²SCAN+rVV10's harmonic ones for the same sort of state without the inhibitor, so they leave out any entropy that crowding takes. Estimated vibrations come from a rule of ours, which turns a gas's rigid motions into soft vibrations and is fitted to calculated ones, so their prefactors are only typical ones. On 919 calculated states, most of them outside that fit, it misses the free energy's thermal part by 12% on average (about 13-fold in a rate at 280 °C), and by far more with bulky ligands, so it's shifted to match a like calculated state where there is one. Every site is taken to cover 0.2 nm², to match the calculated one, to ignore its neighbours and to trap each molecule that strikes it while it's empty. Desorption follows from that by detailed balance. “At once” marks a constant over kT/h, about 10¹³ s⁻¹, where this theory fails and no spread is given. A reaction's rate is how fast an unreacted site is converted for good, if that were its only reaction. A product can fall back until its by-product leaves, or until a further step uses it up, which is assumed to take a second. Only the time that a site spends unreacted is counted, so a rate can exceed that step's. A layer's group that leaves as a molecule counts as lost only once it's in the gas. An H atom that splits off an arriving molecule on a metal is assumed not to return. The rate includes the wait for a molecule, so it can't exceed the collisions, and methods that all reach that limit may still differ on the barrier. Tunnelling, other conformers and a weakly bound molecule's free gliding are left out, so the spread isn't the whole error. These are single steps on an ideal face, and not rates of growth.", "celsius": [250, 400, 550], "pressures_Pa": {"precursor": 10, "inhibitor": 100, "co-reactant": 100}}, "surfaces": {"TaN(100)": {"is": "bare cubic TaN(100), distorted", "note": "Real cubic TaN has vacancies. This perfect, thin slab distorts, which lifts one top N in four and lowers the energy by about 0.17 eV for each top Ta. That pattern is this cell's, not a measured one, and an adsorbate can change it.", "work_function_eV": {"r²SCAN+rVV10": 3.34}}, "HfO₂": {"is": "amorphous HfO₂ with 6.7 OH per nm²", "note": "This is one patch of 1.2 nm² of one glass, whose sites differ from each other and from other patches'.", "slab's_band_edges_from_the_vacuum_eV": {"r²SCAN+rVV10": {"highest_filled": -5.69, "lowest_empty": -1.4}, "HSE06-D3(BJ)": {"highest_filled": -6.39, "lowest_empty": -1.07}}}}, "precursor_on_the_clean_surfaces": {"HfO₂": {"cell": "1.19 nm², 105 atoms before the gas, 1×1 k-points and 540 eV", "doubts": ["Some of these results are doubtful; see the notes after them."], "whole_molecule": {"held_by": "2 bonds between its Mo and the face's O, 1 bond between its O and the face's Hf, 1 hydrogen bond between its Cl and the face's H and 1 hydrogen bond between its O and the face's H", "shortest_distances_Å": {"its Mo to the face's O": 2.07, "its O to the face's Hf": 2.21, "its Cl to the face's H": 2.14}, "its_most_stretched_bond": "Mo–Cl, by 9%", "bader_charge_of_the_bound_molecule_e": -0.22, "binding_energy_eV": {"r²SCAN+rVV10": -1.92, "rev-vdW-DF2": -1.5, "optB88-vdW": -1.7, "HSE06-D3(BJ)": -1.88, "ωB97M-V": -1.86, "spread": "0.42 eV (22%)"}, "vibrations": "calculated", "desorption": {"log10_prefactor_per_second_at_400_C": 18.1, "log10_rate_constant_per_second": {"r²SCAN+rVV10": [0.8, 7.1], "rev-vdW-DF2": [4.8, 7.8, 9.7], "optB88-vdW": [3.0, 6.4, 8.5], "HSE06-D3(BJ)": [1.3, 5.0, 7.4], "ωB97M-V": [1.4, 5.1, 7.5]}}}, "fastest_reaction_by_r²SCAN+rVV10_at_400_C": {"equation": "O–H* + MoO₂Cl₂ → O–MoO₂Cl* + HCl", "doubts": ["Some of these results are doubtful; see the notes after them."], "sort": "exchange of its Cl with the face's O–H", "lengths_at_its_top_Å": {"O–H, parting": 1.37, "H–Cl, forming": 1.44, "Mo–O, forming": 1.89}, "reaction_energy_with_the_by_product_in_the_gas_eV": {"r²SCAN+rVV10": -1.02, "rev-vdW-DF2": -0.77, "optB88-vdW": -0.89, "HSE06-D3(BJ)": -1.1, "ωB97M-V": -1.01, "spread": "0.33 eV (32%)"}, "the_same_with_the_product_settled_to_a_lower_form_which_the_rates_do_not_use_eV": {"r²SCAN+rVV10": -1.22, "rev-vdW-DF2": -0.93, "optB88-vdW": -1.05, "HSE06-D3(BJ)": -1.31, "ωB97M-V": -1.21, "spread": "0.38 eV (31%)"}, "vibrations": "calculated", "log10_prefactor_per_second_at_400_C": 12.4, "notes_on_the_results": {"doubts": ["An approximate top stands in for its transition state, so its rate is rough.", "Its top is a saddle that a separate search of ours found, and wasn't converged again here."]}}, "other_reactions": [{"equation": "MoO₂Cl₂ → MoO₂Cl* + Cl*", "doubts": ["Some of these results are doubtful; see the notes after them."], "notes_on_the_results": {"doubts": ["At 400 °C its product mostly falls back.", "One of its bonds parts where no saddle was located, so its saddle is that of another stage.", "Its saddle is very loose, or another motion's."]}}, {"equation": "O–H* + MoO₂Cl₂ → O–MoOCl₂(OH)*", "doubts": ["Some of these results are doubtful; see the notes after them."], "notes_on_the_results": {"doubts": ["At 400 °C its product mostly falls back.", "Its reaction energy is that of a lower form of the product, to which no way was calculated."]}}], "notes_on_the_results": {"doubts": ["D3's coefficients for Mo switch near these structures, by a step of about 0.09 eV for each such atom, so HSE06-D3(BJ)'s values are less sure."]}}}, "inhibitor_on_the_clean_surfaces": {"TaN(100)": {"cell": "1.54 nm², 96 atoms before the gas, 3×3 k-points and 540 eV", "doubts": ["Some of these results are doubtful; see the notes after them."], "whole_molecule": {"held_by": "1 bond between its O and the face's Ta and 1 hydrogen bond between its H and the face's N", "shortest_distances_Å": {"its O to the face's Ta": 2.23, "its H to the face's N": 2.07}, "bader_charge_of_the_bound_molecule_e": -0.02, "binding_energy_eV": {"r²SCAN+rVV10": -1.29, "rev-vdW-DF2": -1.09, "optB88-vdW": -1.18, "spread": "0.20 eV (16%)"}, "vibrations": "calculated", "desorption": {"log10_prefactor_per_second_at_400_C": 16.7, "log10_rate_constant_per_second": {"r²SCAN+rVV10": [5.5, 8.0, 9.6], "rev-vdW-DF2": [7.4, 9.5, 10.8], "optB88-vdW": [6.5, 8.8, 10.2], "spread": [1.9, 1.5, 1.2]}}}, "fastest_reaction_by_r²SCAN+rVV10_at_400_C": {"equation": "EtOH → OEt* + H*, by O–H scission, with the H going to the face's N", "doubts": ["Some of these results are doubtful; see the notes after them."], "sort": "scission of its O–H bond at the face's N", "lengths_at_its_top_Å": {"O–H, parting": 1.21, "H–N, forming": 1.34}, "bader_charge_of_the_gas's_atoms_at_its_end_e": -0.3, "reaction_energy_eV": {"r²SCAN+rVV10": -1.93, "rev-vdW-DF2": -1.61, "optB88-vdW": -1.76, "spread": "0.32 eV (17%)"}, "vibrations": "calculated", "log10_prefactor_per_second_at_400_C": 12.8, "notes_on_the_results": {"doubts": ["By r²SCAN+rVV10 at 400 °C its H could return within a second, so its rate holds only if that H is carried off."]}}, "other_reactions": [{"equation": "EtOH → OEt* + H*, by O–H scission, on the face's metal atoms", "r²SCAN+rVV10": {"reaction_energy_eV": -2.54}}], "notes_on_the_results": {"doubts": ["The single point of the bound molecule has a force of 0.10 eV/Å, where the run that made its structure had 0.02. That run had no spin, and the single point has moments."]}}, "HfO₂": {"cell": "1.19 nm², 105 atoms before the gas, 1×1 k-points and 540 eV", "whole_molecule": {"held_by": "1 bond between its O and the face's Hf and 1 hydrogen bond between its H and the face's O", "shortest_distances_Å": {"its O to the face's Hf": 2.28, "its H to the face's O": 1.73}, "its_most_stretched_bond": "O–H, by 4%", "bader_charge_of_the_bound_molecule_e": 0.01, "binding_energy_eV": {"r²SCAN+rVV10": -1.2, "rev-vdW-DF2": -1.04, "optB88-vdW": -1.2, "HSE06-D3(BJ)": -1.16, "ωB97M-V": -1.21, "spread": "0.17 eV (14%)"}, "vibrations": "calculated", "desorption": {"log10_prefactor_per_second_at_400_C": 17.3, "log10_rate_constant_per_second": {"r²SCAN+rVV10": [7.0, 9.3, 10.7], "rev-vdW-DF2": [8.5, 10.5, 11.7], "optB88-vdW": [7.0, 9.3, 10.8], "HSE06-D3(BJ)": [7.3, 9.6, 11.0], "ωB97M-V": [6.9, 9.3, 10.7], "spread": [1.6, 1.2, 1.0]}}}, "fastest_reaction_by_r²SCAN+rVV10_at_400_C": {"equation": "OH* + EtOH → OEt* + H₂O", "sort": "condensation of its O–H with the face's O–H group", "lengths_at_its_top_Å": {"O–H, parting": 1.18, "H–O, forming": 1.24, "Hf–O, forming": 2.22}, "reaction_energy_with_the_by_product_in_the_gas_eV": {"r²SCAN+rVV10": -0.07, "rev-vdW-DF2": -0.04, "optB88-vdW": -0.09, "HSE06-D3(BJ)": -0.12, "ωB97M-V": -0.05, "spread": "0.08 eV"}, "vibrations": "calculated", "log10_prefactor_per_second_at_400_C": 13.1}, "other_reactions": [{"equation": "EtOH → OEt* + H*, by O–H scission", "notes_on_the_results": {"doubts": ["At 400 °C its product mostly falls back."]}}]}}, "inhibitor_layers": {"TaN(100)": {"form": "a layer of C₂H₅O from EtOH, held by O–Ta bonds (EtOH → C₂H₅O* + ½ H₂)", "doubts": ["Some of these results are doubtful; see the notes after them."], "molecules_in_the_cell": 12, "molecules_per_nm2": 7.8, "height_Å": 4.4, "bonds_to_the_face": {"O–Ta": {"for_each_molecule": 1.0, "mean_Å": 1.91}}, "share_of_the_face_hidden_from_above": 1.0, "widest_opening_from_above_Å": 0.0, "widest_opening_with_one_missing_Å": 0.8, "energy_of_adding_the_first_eV": {"r²SCAN+rVV10": -2.03, "rev-vdW-DF2": -1.78, "optB88-vdW": -1.92, "spread": "0.25 eV (12%)"}, "loss_by_heat": {"equation": "C₂H₅O* → C₂H₄ + OH*", "doubts": ["Some of these results are doubtful; see the notes after them."], "reaction_energy_with_the_by_product_in_the_gas_eV": {"r²SCAN+rVV10": 0.6, "rev-vdW-DF2": 0.45, "optB88-vdW": 0.51, "spread": "0.15 eV (25%)"}, "vibrations": "calculated and estimated", "log10_rate_per_molecule_per_second": {"rev-vdW-DF2": [1.8, 6.5], "optB88-vdW": [2.6, 7.1]}, "notes_on_the_results": {"doubts": ["Its saddle is DFT's version of a proposed path's top, and wasn't joined to the reactants and the product, so a higher one may lie on the way.", "The layer is crowded, in that its weakest molecule gains 0.7 eV less than a lone one in r²SCAN+rVV10. Any one molecule's loss can relieve that, so a fast loss may only thin the layer.", "In the products of C₂H₅O* → C₂H₅* + O* one of the face's Ta atoms has moved 2.7 Å from its site, which their energy includes."]}}, "notes_on_the_results": {"doubts": ["The program warned of the clean slab (uncompensated moments).", "The program warned of the cell with 4 molecules (changed order).", "The single point of the cell with 5 molecules lies 0.05 eV below its relaxation's last energy, so the two are in unlike electronic states.", "The program warned of the cell with 10 molecules (density in vacuum).", "The program warned of the cell with 11 molecules (density in vacuum).", "The single point of the cell with 12 molecules lies 0.05 eV below its relaxation's last energy, so the two are in unlike electronic states.", "The program warned of the cell with 12 molecules (density in vacuum).", "The program warned of the cell with 13 molecules (density in vacuum)."]}}, "HfO₂": {"form": "a layer of C₂H₅O from EtOH, held by O–Hf bonds, in place of some of the face's OH (EtOH + OH* → C₂H₅O* + H₂O)", "molecules_in_the_cell": 7, "molecules_per_nm2": 5.9, "height_Å": 2.4, "bonds_to_the_face": {"O–Hf": {"for_each_molecule": 1.7, "mean_Å": 2.14}}, "share_of_the_face_hidden_from_above": 0.85, "widest_opening_from_above_Å": 3.0, "widest_opening_with_one_missing_Å": 3.3, "face's_protons_left_in_the_cell": {"O–H": 1}, "energy_of_adding_the_first_eV": {"r²SCAN+rVV10": -0.16, "rev-vdW-DF2": -0.15, "optB88-vdW": -0.19, "HSE06-D3(BJ)": -0.18, "ωB97M-V": -0.16, "spread": "0.04 eV (25%)"}, "loss_by_heat": {"equation": "C₂H₅O* + H* → EtOH", "reaction_energy_with_the_by_product_in_the_gas_eV": {"r²SCAN+rVV10": 1.13, "rev-vdW-DF2": 0.88, "optB88-vdW": 1.02, "HSE06-D3(BJ)": 1.08, "ωB97M-V": 1.12, "spread": "0.25 eV (22%)"}, "vibrations": "calculated", "log10_rate_per_molecule_per_second": {"r²SCAN+rVV10": [8.0, 9.9, 10.7], "rev-vdW-DF2": [9.7, 10.6, 11.2], "optB88-vdW": [8.9, 10.4, 11.1], "HSE06-D3(BJ)": [8.4, 9.9, 10.7], "ωB97M-V": [7.9, 9.5, 10.3], "spread": [1.8, 1.1, 0.9]}, "notes_on_the_results": {"doubts": ["The step C₂H₅O* + H* → EtOH uses up a cell's 1 remaining acidic H, so by itself it can take at most 1 of its 7 molecules, and only thins the layer."]}}, "loss_by_H₂": {"equation": "C₂H₅O* + H₂ → EtOH + H*", "reaction_energy_with_the_by_product_in_the_gas_eV": {"r²SCAN+rVV10": 1.65, "rev-vdW-DF2": 1.55, "optB88-vdW": 1.73, "HSE06-D3(BJ)": 1.49, "ωB97M-V": 1.58, "spread": "0.24 eV (15%)"}, "vibrations": "calculated", "log10_rate_per_molecule_per_second": {"r²SCAN+rVV10": [-8.0, -3.0], "rev-vdW-DF2": [-7.5, -4.9, -3.3], "optB88-vdW": [-8.8, -3.5], "HSE06-D3(BJ)": [-7.0, -4.5, -3.0], "ωB97M-V": [-7.7, -5.1, -3.5]}}}}, "precursor_on_a_full_layer": {"TaN(100)": {"note": "These take the layer as given, though r²SCAN+rVV10 doesn't show it to stay at 250 or 400 or 550 °C.", "cell": "1.54 nm², with 192 atoms in the slab and its layer, 3×3 k-points and a cutoff of 540 eV", "not_searched": ["The products of scission of its Mo–O bond didn't keep their bonds as DFT relaxed them."], "whole_molecule": {"held_by": "no bond or hydrogen bond, going by distances", "shortest_distances_Å": {"its O to an inhibitor's H": 2.49}, "height_of_its_Mo_above_the_undisturbed_layer's_highest_heavy_atom_Å": 3.4, "bader_charge_of_the_bound_molecule_e": -0.4, "binding_energy_eV": {"r²SCAN+rVV10": -0.66, "rev-vdW-DF2": -0.56, "optB88-vdW": -0.75, "spread": "0.19 eV (29%)"}, "vibrations": "estimated", "desorption": {"log10_prefactor_per_second_at_400_C": 16.4, "log10_rate_constant_per_second": {"r²SCAN+rVV10": [11.4, 12.5, 13.2], "rev-vdW-DF2": [12.4, "at once", "at once"], "optB88-vdW": [10.6, 11.9, 12.7], "spread": [1.8, null, null]}}}}, "HfO₂": {"note": "These take the layer as given, though r²SCAN+rVV10 doesn't show it to stay at 250 or 400 or 550 °C.", "cell": "1.19 nm², with 147 atoms in the slab and its layer, 1×1 k-points and a cutoff of 540 eV", "not_searched": ["The clean face's reaction O–H* + MoO₂Cl₂ → O–MoOCl₂(OH)* wasn't searched here."], "whole_molecule": {"held_by": "no bond or hydrogen bond, going by distances", "shortest_distances_Å": {"its Mo to an inhibitor's H": 2.87}, "height_of_its_Mo_above_the_undisturbed_layer's_highest_heavy_atom_Å": -0.6, "bader_charge_of_the_bound_molecule_e": -0.02, "binding_energy_eV": {"r²SCAN+rVV10": -0.54, "rev-vdW-DF2": -0.46, "optB88-vdW": -0.69, "HSE06-D3(BJ)": -0.74, "spread": "0.28 eV (52%)"}, "vibrations": "estimated", "desorption": {"log10_rate_constant_per_second": {"r²SCAN+rVV10": [12.6, "at once", "at once"], "rev-vdW-DF2": ["at once", "at once", "at once"], "optB88-vdW": [11.1, 12.3, 13.1], "HSE06-D3(BJ)": [10.7, 12.0, 12.8]}}}, "other_reactions": [{"equation": "MoO₂Cl₂ → MoO₂Cl* + Cl*", "doubts": ["Some of these results are doubtful; see the notes after them."], "notes_on_the_results": {"doubts": ["At 400 °C its product mostly falls back.", "Other bonds changed too, or an inhibitor was pushed up, and the energies include that."]}}]}}, "comparison": {"about": "These are calculated steps on ideal slabs, and no forecast of whether or where a film grows, even where the methods agree. A rule that we built on such steps called 22 of 50 published cases of selective deposition rightly (44%), where always saying “no selectivity” gets 25. What follows comes from the same states as the rates above. The precursor's uptake is how often an empty site gains it for at least a second. Where the bound molecule stays that long, every collision is assumed to count, less any that a calculated saddle before that state turns back. Otherwise it's the collisions times the chance of its likeliest reaction that leaves its central atom there. It has a range where a product can fall back or carry that atom off, or where the whole molecule, if it ignored its neighbours, would fill most sites but leaves within a second, as the further step that uses that state up takes a second or no time. Where r²SCAN+rVV10 has a by-product leave within that second, its calculated exit is the further step, and gives no range. By our own criterion the inhibitor stays where a lone molecule takes the layer's form within 100 s at 100 Pa, and then can't return to the gas within a second. A form that loses an H to a metal, or an acidic one to a bare metallic nitride's N or a metal's adsorbed O (whose hop to the metal is assumed), stays instead unless it's over 0.2 eV uphill in free energy, with that H adsorbed or gone as H₂ at 0.1 Pa, and always where we lack the H's energy. The layer is then taken to be complete, unless heat removes one of its molecules, or takes one over the top of a scission on a metal (other than a β hydrogen's), within a second, which may only thin it, and the precursor then has no rate. Nor has it where a form that wouldn't last crosses such a top, or loses one of two fragments other than H, sooner than it returns to the gas. Otherwise, where no form stays the surface is taken to be clean, though a few molecules may still break there, and where only another form does, whose layer wasn't calculated, the precursor has no rate. A layer is full by our own cut-off on what a further molecule gains, and a missing molecule's site is as it was before the inhibitor came. Further bonds, cross-links and reactions of a molecule's leftover ligands are left out, and only a few sorts of loss were searched. A form that has given off a by-product is assumed not to return, though on a hydroxylated oxide it might, by taking a neighbouring OH's proton.", "the_inhibitor's_fate": {"TaN(100)": {"r²SCAN+rVV10": ["thins or decomposes", "thins or decomposes", "thins or decomposes"], "rev-vdW-DF2": ["thins or decomposes", "thins or decomposes", "thins or decomposes"], "optB88-vdW": ["thins or decomposes", "thins or decomposes", "thins or decomposes"]}, "HfO₂": {"r²SCAN+rVV10": ["is thinned by heat", "is thinned by heat", "is thinned by heat"], "rev-vdW-DF2": ["is thinned by heat", "is thinned by heat", "is thinned by heat"], "optB88-vdW": ["is thinned by heat", "is thinned by heat", "is thinned by heat"], "HSE06-D3(BJ)": ["is thinned by heat", "is thinned by heat", "is thinned by heat"], "ωB97M-V": ["is thinned by heat", "is thinned by heat", "is thinned by heat"]}}, "log10_of_the_precursor's_uptake_on_TaN(100)_over_that_on_HfO₂": {"without the inhibitor": {"r²SCAN+rVV10": [0.0, 0.0, 0.0], "rev-vdW-DF2": [0.0, 0.0, 0.1], "optB88-vdW": [0.0, 0.0, 0.0], "spread": [0.0, 0.0, 0.1]}}, "at_400_C": {"without the inhibitor": "By r²SCAN+rVV10, on TaN(100) the precursor binds by 6.8 eV and stays, and is assumed to be taken up at every collision, which is an upper limit, as any barrier on its way in is left out. On HfO₂ the precursor is taken up by reacting (O–H* + MoO₂Cl₂ → O–MoO₂Cl* + HCl), at very roughly 10^4 s⁻¹. On HfO₂ the top is approximate, so the rate is rough. Its calculated uptake is within tenfold on the two by all 3 methods. It's over 1 s⁻¹ on both by all 3 methods."}}}